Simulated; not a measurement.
{"compound": "In(C15H22BN6)", "formula": "C15H22BInN6", "g_per_mol": 412.0, "ligands_with_charges_guessed_from_their_bond_lengths": {"C15H22BN6": "Cc1cc(C)n([BH-](n2nc(C)cc2C)n2nc(C)cc2C)n1, bound by 3 N"}, "crystal": "The start is a measured structure (at 125 K, Yurkerwich et al., 2013, doi:10.1107/S0108270113016648; COD 2019160). As it's used here, it's in Pnma and is made of molecules, with 4 C15H22BInN6 in a primitive cell.", "method": "Plane-wave PAW DFT in VASP 6.6.1, at 520 eV, without spin–orbit coupling. rev-vdW-DF2 relaxed the crystal, with its cell and in its starting symmetry unless a mode at Γ proved clearly unstable, and the free molecule. r²SCAN-D4, r²SCAN+rVV10 and, in all but the dearest crystals, PBE0-D4 are single points on those structures. The compound is taken to stay this crystal and to evaporate whole: melting, other crystal forms, the loss of a ligand and decomposition weren't calculated, so a value doesn't show that it can be sublimed. Each molecule is in a cube that keeps it over 9 Å from its images, with a dipole correction. The crystal's k-mesh is 2×2×1 for its energies, in a primitive cell of 7.7×13.3×17.2 Å, and repeats over at least 10.5 Å for its relaxation. PBE0's exact exchange is cut off at 7 Å in both phases. No larger or smaller molecule was tried in the vapour. Its vibrations weren't calculated, so it has no vapour pressure, and the crystal's stability is untested.", "known_errors": ["In a check against measurements, rev-vdW-DF2 met our marks for enthalpies and temperatures, but missed our mark for changes between like compounds. They're mostly halides, carbonyls, cyclopentadienyls and β-diketonates, with no amide or alkoxide. Some vibrations, single points and gases' shapes were redone after its first scores.", "On 69 measured crystals the enthalpy's mean error was 13% in rev-vdW-DF2, 13% in r²SCAN-D4, 19% in r²SCAN+rVV10 and 11% in PBE0-D4, with biases of +8%, +3%, +17% and +3%. Part of that is the measurements', as two of one compound differ by 13% on average, in the 39 that have several. In rev-vdW-DF2 the change between 92 like pairs was off by 14 kJ/mol (81% of its mean size), with the right sign in 40 of the 53 changes of 10 kJ/mol or more.", "On 29, the kelvins at which a measured pressure is reached were off by 8%, 12%, 8% and 12%, in that order of methods, and the pressures by a mean 1.0, 1.6, 1.0 and 1.7 powers of ten. For the 16 metal-organics, hypothetical packings included, log10 of the calculated pressure over the measured one averaged +1.2, +1.9, +0.1 and +2.4, and 9 M(acac)3's entropies of sublimation were 12 to 20% too high, which r²SCAN+rVV10's high enthalpies offset.", "Hypothetical packings were off by 24% in 25 enthalpies and 15% in 6 temperatures, in rev-vdW-DF2. The worst temperature, ZrBr4's, was off by -44%.", "A second DFT program, our DFT code, repeated 44 early crystals' static energies on the same structures. It differed by a mean 1.5% in r²SCAN+rVV10, but was always lower in rev-vdW-DF2: by 4 to 7% for compounds with carbon, and by up to 18% for halides.", "In small crystals, 680 eV (six tested) or finer grids (five) moved the static energies by 0.6% at most. Another 3 Å on the least vacuum and the mesh's least repeat (eleven) moved them by up to 0.3%, or 2% in SbI3. A larger cell for the vibrations moved six crystals' entropies by up to 1.6%, and their lowest optical modes by up to 7%, but in 39 whose first cell had forces of over 0.04 eV/Å it moved the entropy by up to 6%, and in 17 of those a low mode by 10 to 58%. ", "For a random 30 early molecules of over 35 atoms, a longer search of the gas's shapes, from another seed, gained at most 0.6 kJ/mol (0.3% of the static energy). "], "spin": {"net_unpaired_electrons": "0", "about": "No other spin of the crystal's own molecule was calculated."}, "sublimation": [{"change": "In(C15H22BN6), crystal → In(C15H22BN6), gas", "static_energy_kJ_per_mol": {"rev-vdW-DF2": 142.1, "r²SCAN-D4": 132.6, "r²SCAN+rVV10": 147.4, "PBE0-D4": 136.2, "range": "14.8 kJ/mol, 11% of their mean size"}, "enthalpy_at_298_K_kJ_per_mol_guessed_as_2RT_less": {"rev-vdW-DF2": 137.1, "r²SCAN-D4": 127.6, "r²SCAN+rVV10": 142.4, "PBE0-D4": 131.2, "range": "14.8 kJ/mol, 11% of their mean size"}}], "parts_of_the_first_static_energy_kJ_per_mol": {"parting_the_rigid_molecules_in_rev-vdW-DF2": 148.2, "their_relaxing_in_the_gas_in_rev-vdW-DF2": -6.1, "the_D4_term_of_r²SCAN-D4": 84.5, "the_D4_term_of_PBE0-D4": 144.2}, "in_rev-vdW-DF2": {"mean_bonds_Å": {"measured": {"In–N": 2.367}, "relaxed_crystal": {"In–N": 2.395}, "gas": {"In–N": 2.43}}, "crystal": {"density_g_per_cm3": 1.548, "short_contacts_between_molecules_Å": {"N···H": 2.55, "C···H": 2.72, "B···H": 3.01, "In···C": 4.0}, "space_group": "Pnma", "hall_symbol": "-P 2ac 2n", "cell_Å_and_degrees": [17.234, 13.326, 7.698, 90.0, 90.0, 90.0], "fractional_sites": "In 0.6793 0.7500 0.3990; N 0.7754 0.6375 0.2889; N 0.7752 0.7500 0.6261; N 0.8533 0.6547 0.3090; N 0.8533 0.7500 0.5937; C 0.8408 0.5069 0.1777; C 0.8385 0.7500 0.8810; C 0.7670 0.5481 0.2101; C 0.7656 0.7500 0.7996; C 0.8942 0.5760 0.2425; C 0.8929 0.7500 0.7471; C 0.6885 0.5052 0.1760; C 0.6868 0.7500 0.8797; C 0.9806 0.5700 0.2465; C 0.9793 0.7500 0.7614; B 0.8829 0.7500 0.4032; H 0.8541 0.4357 0.1153; H 0.8503 0.7500 0.0197; H 0.9527 0.7500 0.4004; H 0.6437 0.5637 0.1874; H 0.6853 0.4720 0.0456; H 0.6747 0.4456 0.2708; H 0.6417 0.7500 0.7787; H 0.6783 0.8168 0.9619; H 0.0029 0.5690 0.3810; H 0.0084 0.6342 0.1807; H 0.0000 0.5007 0.1820; H 0.0074 0.7500 0.6336; H 0.9997 0.6837 0.8341"}, "gas": {"In(C15H22BN6)": {"search": "The learned potential OrbMol-v2 relaxed 16 shaken starts, with any groups turned, and no other isomer tried. DFT relaxed the shape that it has in the crystal's start, and the potential's lowest. They ended within 0.3 kJ/mol.", "ligand_atoms_at_bonding_distance": "In has 3 N", "dipole_D": 2.38, "structure_Å": "In 0.186 -0.023 -1.908; N -1.374 -1.054 -0.357; N 1.626 -0.692 -0.069; N -0.183 1.737 -0.275; N -1.273 -0.864 0.995; N 1.232 -0.562 1.235; N -0.279 1.466 1.063; C -3.020 -2.194 0.660; C 3.273 -1.434 1.264; C -0.522 3.661 0.833; C -2.429 -1.858 -0.571; C 2.861 -1.219 -0.064; C -0.329 3.064 -0.427; C -2.263 -1.547 1.633; C 2.217 -1.006 2.063; C -0.485 2.620 1.755; C -2.832 -2.275 -1.948; C 3.602 -1.498 -1.331; C -0.278 3.711 -1.772; C -2.438 -1.553 3.115; C 2.107 -1.004 3.551; C -0.634 2.677 3.240; B -0.156 0.019 1.596; H -3.887 -2.826 0.827; H 4.218 -1.847 1.605; H -0.670 4.715 1.049; H -0.272 0.034 2.793; H -2.162 -1.839 -2.702; H -2.802 -3.371 -2.055; H -3.860 -1.951 -2.175; H 3.002 -1.216 -2.206; H 4.548 -0.935 -1.368; H 3.852 -2.567 -1.416; H -0.112 2.964 -2.561; H 0.535 4.452 -1.825; H -1.219 4.240 -1.993; H -1.554 -1.958 3.631; H -3.304 -2.175 3.380; H -2.610 -0.539 3.511; H 1.263 -1.617 3.901; H 3.030 -1.410 3.988; H 1.958 0.012 3.949; H 0.259 2.293 3.756; H -1.492 2.081 3.588; H -0.790 3.717 3.553"}}}, "run_times": ["r²SCAN single point on a molecule, to choose its spin, in VASP (45 atoms): 65 s on 16 vCPUs (AMD EPYC).", "rev-vdW-DF2 relaxation of a crystal and its cell in VASP (180 atoms): 3,806 s on 16 vCPUs (AMD EPYC).", "single points on a crystal, up to r²SCAN+rVV10, in VASP (180 atoms): 658 s on 16 vCPUs (AMD EPYC).", "single points on a crystal, up to PBE0, in VASP (180 atoms): 4,199 s on 16 vCPUs (AMD EPYC).", "rev-vdW-DF2 single point on a molecule in its crystal's shape, in VASP (45 atoms): 106 s on 16 vCPUs (AMD EPYC).", "a search of a molecule's shapes, with the learned potential OrbMol-v2 (45 atoms): 83 s on 8 vCPUs (AMD EPYC).", "rev-vdW-DF2 relaxation of a molecule in VASP, 2 runs (45 atoms): 1,085 to 2,642 s each on 16 vCPUs (AMD EPYC).", "single points on a molecule, up to r²SCAN+rVV10, in VASP (45 atoms): 529 s on 16 vCPUs (Intel Xeon).", "single points on a molecule, up to PBE0, in VASP (45 atoms): 618 s on 16 vCPUs (AMD EPYC)."]}